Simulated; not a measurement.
{"material": "amorphous SiO₂/largely crystalline HfO₂ with an oxide layer of 75% Y and 25% Sr", "family": "dipole layers between amorphous silica and largely crystalline hafnia", "design": {"dopant": "Sr", "codopant": "Y", "share": 75}, "added_cations_1e14_per_cm2": {"Sr": 1.81, "Y": 5.44}, "method": "Learned potentials made this structure. NEP89 quenched the two films, and PET-MAD relaxed them, and then, with every mass set to 25 u, melted the middle of the stack at 5000 K, held it at 3200 K for 4.5 ps, cooled it to 1400 K in 9 ps and then to 100 K, and relaxed it. r²SCAN at 500 eV (PAW, Γ point, dipole correction) then relaxed it for up to 12 steps, towards 0.12 eV/Å. Atoms tagged 0 stayed where the potentials put them, and those tagged 2 moved as one body. The undoped stacks' and crystalline oxides' values were calculated beforehand in the DFT code, with the same PAW files. A threshold shift is the vacuum step of a blank, which is the same stack with a layer of HfO₂, less this stack's.", "check_against_measurements": "This method missed its check: for six elements, differences between mean shifts were 0.32 V off, where 0.25 was allowed and predicting no change gives 0.44. That supports a large change's direction, and not its size. The other quantities are unchecked. Measured with Sr alone, in other stacks: the most negative of five caps of unknown dose (Kirsch et al., Applied Physics Letters, 2008), whose shifts were 0.25 to 0.6 V in size (Sivasubramani et al., VLSI Symposium 2007). Measured with Y alone, in other stacks: −0.14 V for 0.1 nm of its oxide, and −0.22 V for 0.7 nm (Zheng et al., IEEE Transactions on Electron Devices, 2022).", "limits": "There is no silicon channel, gate metal or fixed charge, and the layer was put at the interface by hand. The potentials have no explicit long-range electrostatics. PET-MAD's energies favour large dipoles more than r²SCAN's do, so it probably exaggerates differences between layers. The slab's free faces can set its gap. The melt's height is fixed by an assumed volume for each oxide, which the added thickness mostly repeats.", "note": "This is one small glass. Its step scatters from glass to glass by 0.6 to 1.2 V, depending on the layer, so only the mean of many is a prediction. A state's shares are as the DFT code divides it among the atoms, and another division would give other shares.", "zero_of_the_shifts": "The blank only adds HfO₂ to HfO₂, which should shift nothing, yet its vacuum step lies 0.26 ± 0.05 V from that of the stack with no layer, for an unknown cause. So the zero of these shifts is unsure by about that much, and those from the blank were mostly more negative than the measured ones.", "threshold_shift_of_all_cells_V": {"mean": -0.587, "standard_error": 0.08, "cells": 128, "mean_from_the_stack_with_no_layer": -0.322}, "r2SCAN": {"vacuum_step_hafnia_less_silica_eV": -1.373, "slab_gap_eV": 3.738, "highest_filled_state_shares": {"O": 0.95, "Si": 0.04, "Hf": 0.0, "Y": 0.0, "Sr": 0.01}, "lowest_empty_state_shares": {"O": 0.4, "Si": 0.0, "Hf": 0.6, "Y": 0.0, "Sr": 0.0}, "threshold_shift_V": -0.304, "largest_force_left_eV_per_angstrom": 0.231, "dopants": {"Sr": {"effective_coordination_number": 4.38, "oxygen_bond_angstrom": 2.496, "share_of_its_oxygens_on_Si": 0.56, "share_of_its_oxygens_on_Hf": 0.44}, "Y": {"effective_coordination_number": 5.34, "oxygen_bond_angstrom": 2.27, "share_of_its_oxygens_on_Si": 0.5, "share_of_its_oxygens_on_Hf": 0.5}}, "Si_O_Si_bridges": 40, "oxygens_on_one_Si": 16, "O_O_bonds": 0}, "structure_from_the_learned_potentials": {"cell_angstrom": [10.5, 10.5, 29.0], "elements": "O O O O Si O O Si Si Si O O Si O O O O Si Si O O O O O Si Si O Si O O O O O Si Si Si O Si Si Si Si O O O O O O Si O O O O O O O O O O Si Si Si O O Si O O Si O O O Si O O O Hf O O Hf O O O Hf O O Hf O Hf Hf O O O O Hf Hf Hf O O O Hf Hf O O O O O O O Hf Hf Hf Hf O O Hf Hf O O O O Hf O O Hf Hf O Hf O Hf O O O Hf O O O O O O Hf O O O O O Y Y O Y O Sr O Y Y Y O O O O O O O O Sr", "tags": "0100101111100111011011101001101010000000011100100110101000010000011011102121121212222122211211122112222222111111122211111211211212121212222212111111111111111111111", "positions_angstrom": [[6.782, 2.084, 7.394], [1.039, 5.147, 10.483], [2.41, 1.189, 8.191], [6.141, 0.869, 5.154], [0.607, 7.078, 16.392], [6.708, 7.78, 6.422], [7.031, 7.451, 10.38], [10.309, 1.996, 10.826], [10.181, 4.836, 9.636], [10.309, 8.134, 12.111], [1.377, 2.114, 14.383], [4.824, 8.987, 5.275], [7.979, 6.825, 6.84], [7.432, 9.545, 14.568], [4.779, 6.291, 9.506], [0.807, 4.479, 13.095], [10.348, 5.186, 8.076], [2.371, 0.542, 9.702], [8.534, 7.278, 9.787], [9.706, 1.882, 7.796], [1.304, 1.529, 10.443], [9.224, 7.564, 13.102], [8.942, 5.743, 10.132], [5.014, 4.557, 7.591], [7.414, 0.261, 15.619], [10.426, 5.354, 6.46], [1.465, 5.712, 6.008], [0.229, 3.042, 13.708], [2.015, 9.437, 9.335], [2.702, 5.34, 8.286], [9.85, 3.327, 10.036], [10.083, 3.88, 5.904], [10.125, 2.215, 12.409], [9.359, 0.531, 8.63], [7.016, 2.098, 5.781], [4.957, 0.007, 5.882], [5.346, 5.989, 5.332], [6.513, 0.741, 8.251], [1.21, 9.049, 7.914], [5.143, 7.518, 5.942], [9.977, 2.309, 6.25], [9.65, 8.181, 10.586], [7.194, 1.791, 15.087], [1.174, 7.078, 12.143], [9.336, 6.486, 5.965], [7.905, 10.429, 8.269], [3.45, 0.285, 10.877], [2.366, 6.455, 7.159], [0.948, 1.643, 5.915], [8.797, 0.15, 16.509], [6.108, 1.12, 9.732], [7.331, 5.355, 7.03], [4.738, 3.338, 12.81], [8.602, 1.874, 5.441], [4.116, 3.865, 10.161], [1.222, 7.476, 7.704], [6.362, 3.542, 5.381], [3.753, 7.246, 6.805], [2.174, 0.802, 6.595], [5.568, 6.899, 10.791], [5.979, 4.816, 6.31], [10.334, 9.829, 8.189], [5.356, 10.391, 7.48], [4.13, 4.898, 8.907], [1.809, 9.721, 6.567], [4.757, 7.993, 11.613], [4.365, 4.396, 11.694], [3.577, 0.885, 5.774], [9.357, 0.833, 10.225], [5.613, 5.523, 11.772], [1.462, 5.46, 12.004], [8.545, 7.534, 8.16], [7.573, 5.585, 22.02], [9.191, 4.223, 19.816], [2.321, 6.704, 22.316], [0.524, 7.214, 18.1], [2.347, 4.291, 19.99], [9.323, 1.452, 22.318], [7.516, 1.532, 18.328], [7.571, 8.111, 21.828], [2.576, 0.296, 16.369], [4.071, 4.12, 23.416], [4.063, 2.864, 21.833], [5.822, 8.076, 23.779], [2.321, 1.455, 22.318], [6.057, 9.449, 19.62], [5.824, 6.702, 22.311], [4.071, 9.369, 23.414], [2.324, 5.27, 23.846], [0.593, 4.627, 18.209], [2.019, 6.314, 16.319], [0.568, 8.11, 21.83], [7.532, 8.054, 19.745], [2.31, 0.433, 18.44], [4.049, 3.2, 19.673], [5.825, 5.268, 23.84], [0.57, 2.861, 21.835], [5.778, 6.986, 20.207], [5.696, 0.553, 18.492], [5.823, 1.453, 22.316], [9.322, 2.825, 23.788], [2.319, 8.077, 23.786], [5.822, 0.017, 23.843], [2.323, 0.019, 23.844], [4.071, 0.338, 22.024], [7.571, 2.86, 21.832], [5.752, 1.743, 20.213], [9.308, 5.662, 18.329], [7.541, 3.041, 19.696], [0.591, 3.172, 19.71], [4.1, 8.282, 19.705], [2.281, 6.982, 20.112], [9.548, 3.362, 14.747], [0.572, 9.366, 23.415], [7.572, 9.365, 23.413], [9.323, 0.015, 23.844], [5.893, 4.182, 19.435], [2.335, 9.478, 19.954], [9.383, 1.712, 20.157], [9.471, 0.573, 18.367], [9.362, 6.916, 20.123], [7.573, 0.336, 22.026], [2.334, 5.74, 18.41], [7.756, 3.706, 15.552], [9.321, 8.074, 23.782], [0.548, 8.452, 19.722], [4.002, 7.074, 18.113], [7.574, 4.119, 23.413], [4.059, 9.711, 18.178], [9.321, 5.268, 23.842], [0.608, 9.835, 18.199], [0.573, 4.117, 23.419], [0.616, 1.845, 18.162], [5.821, 2.828, 23.784], [2.334, 1.746, 20.128], [0.573, 0.334, 22.025], [0.574, 5.583, 22.026], [2.321, 2.828, 23.79], [9.324, 6.702, 22.313], [4.063, 8.113, 21.83], [9.075, 9.439, 19.557], [4.071, 5.587, 22.025], [0.342, 8.408, 15.536], [4.078, 1.798, 18.167], [2.84, 8.897, 11.959], [4.273, 8.978, 16.012], [5.464, 7.163, 15.63], [8.361, 7.55, 14.977], [7.544, 5.447, 14.508], [5.546, 1.079, 11.845], [5.631, 4.162, 15.798], [5.696, 5.617, 17.645], [1.235, 10.311, 14.714], [5.469, 5.589, 14.199], [9.71, 6.218, 16.273], [3.746, 4.402, 17.888], [0.645, 9.471, 12.521], [6.027, 10.433, 16.538], [3.176, 9.396, 14.048], [3.088, 5.331, 12.163], [7.95, 4.264, 17.491], [7.615, 6.94, 18.067], [3.41, 2.752, 15.921]]}, "structure_after_r2SCAN": {"cell_angstrom": [10.5, 10.5, 29.0], "elements": "O O O O Si O O Si Si Si O O Si O O O O Si Si O O O O O Si Si O Si O O O O O Si Si Si O Si Si Si Si O O O O O O Si O O O O O O O O O O Si Si Si O O Si O O Si O O O Si O O O Hf O O Hf O O O Hf O O Hf O Hf Hf O O O O Hf Hf Hf O O O Hf Hf O O O O O O O Hf Hf Hf Hf O O Hf Hf O O O O Hf O O Hf Hf O Hf O Hf O O O Hf O O O O O O Hf O O O O O Y Y O Y O Sr O Y Y Y O O O O O O O O Sr", "tags": "0100101111100111011011101001101010000000011100100110101000010000011011102121121212222122211211122112222222111111122211111211211212121212222212111111111111111111111", "positions_angstrom": [[6.782, 2.084, 7.394], [1.116, 5.331, 10.372], [2.41, 1.189, 8.191], [6.141, 0.869, 5.154], [0.504, 7.691, 15.767], [6.708, 7.78, 6.422], [7.051, 7.356, 10.396], [10.383, 1.994, 10.828], [10.243, 4.872, 9.634], [10.351, 8.35, 11.942], [1.322, 2.582, 14.275], [4.824, 8.987, 5.275], [7.979, 6.825, 6.84], [7.076, 10.228, 13.845], [4.769, 6.3, 9.492], [0.586, 4.716, 12.873], [10.348, 5.186, 8.076], [2.422, 0.55, 9.684], [8.558, 7.246, 9.768], [9.706, 1.882, 7.796], [1.393, 1.525, 10.496], [9.198, 8.074, 12.961], [8.97, 5.722, 10.144], [5.014, 4.557, 7.591], [7.162, 0.853, 15.003], [10.426, 5.354, 6.46], [1.465, 5.712, 6.008], [0.088, 3.33, 13.589], [2.045, 9.435, 9.315], [2.702, 5.34, 8.286], [10.012, 3.359, 10.068], [10.083, 3.88, 5.904], [10.148, 2.212, 12.417], [9.359, 0.531, 8.63], [7.016, 2.098, 5.781], [4.957, 0.007, 5.882], [5.346, 5.989, 5.332], [6.513, 0.741, 8.251], [1.21, 9.049, 7.914], [5.143, 7.518, 5.942], [9.977, 2.309, 6.25], [9.693, 8.194, 10.439], [6.921, 2.394, 14.528], [1.182, 7.231, 12.088], [9.336, 6.486, 5.965], [7.905, 10.429, 8.269], [3.583, 0.259, 10.748], [2.366, 6.455, 7.159], [0.948, 1.643, 5.915], [8.515, 0.575, 15.897], [6.129, 1.121, 9.73], [7.331, 5.355, 7.03], [4.407, 3.099, 12.7], [8.602, 1.874, 5.441], [4.005, 3.845, 10.116], [1.222, 7.476, 7.704], [6.362, 3.542, 5.381], [3.753, 7.246, 6.805], [2.174, 0.802, 6.595], [5.626, 6.722, 10.788], [5.979, 4.816, 6.31], [10.334, 9.829, 8.189], [5.356, 10.391, 7.48], [4.13, 4.898, 8.907], [1.809, 9.721, 6.567], [4.854, 7.721, 11.797], [4.249, 4.273, 11.673], [3.577, 0.885, 5.774], [9.41, 0.86, 10.216], [5.599, 5.286, 11.679], [1.45, 5.625, 11.91], [8.545, 7.534, 8.16], [7.434, 6.228, 21.359], [9.077, 4.874, 19.205], [2.182, 7.347, 21.656], [0.435, 7.836, 17.476], [2.184, 4.924, 19.352], [9.184, 2.095, 21.657], [7.381, 2.231, 17.622], [7.432, 8.754, 21.167], [2.576, 0.74, 15.794], [3.932, 4.763, 22.756], [3.924, 3.506, 21.172], [5.683, 8.719, 23.118], [2.182, 2.098, 21.657], [5.98, 10.114, 19.003], [5.684, 7.345, 21.65], [3.932, 10.012, 22.754], [2.185, 5.913, 23.185], [0.45, 5.263, 17.572], [1.889, 6.873, 15.675], [0.429, 8.753, 21.169], [7.414, 8.73, 19.091], [2.156, 1.072, 17.807], [3.906, 3.851, 19.032], [5.686, 5.911, 23.179], [0.43, 3.504, 21.174], [5.64, 7.611, 19.488], [5.572, 1.218, 17.895], [5.684, 2.096, 21.655], [9.183, 3.468, 23.127], [2.18, 8.72, 23.125], [5.682, 0.66, 23.182], [2.184, 0.662, 23.183], [3.932, 0.981, 21.363], [7.432, 3.503, 21.171], [5.635, 2.391, 19.57], [9.198, 6.317, 17.718], [7.426, 3.703, 19.042], [0.446, 3.8, 19.051], [3.935, 8.923, 19.087], [2.189, 7.615, 19.464], [9.347, 3.714, 14.514], [0.432, 10.009, 22.754], [7.433, 10.008, 22.752], [9.184, 0.658, 23.184], [5.762, 4.831, 18.912], [2.15, 10.121, 19.325], [9.223, 2.34, 19.485], [9.314, 1.207, 17.679], [9.231, 7.566, 19.475], [7.433, 0.979, 21.365], [2.197, 6.359, 17.771], [7.511, 4.316, 15.05], [9.182, 8.717, 23.122], [0.39, 9.108, 19.062], [3.836, 7.815, 17.402], [7.434, 4.762, 22.752], [3.944, 10.419, 17.714], [9.182, 5.911, 23.181], [0.457, 10.481, 17.545], [0.433, 4.76, 22.758], [0.453, 2.474, 17.507], [5.682, 3.471, 23.123], [2.196, 2.389, 19.478], [0.433, 0.977, 21.364], [0.435, 6.226, 21.365], [2.182, 3.47, 23.129], [9.185, 7.345, 21.652], [3.924, 8.756, 21.169], [8.944, 10.096, 18.907], [3.932, 6.23, 21.364], [0.379, 9.086, 15.03], [3.955, 2.457, 17.525], [2.924, 8.9, 11.697], [4.122, 9.474, 15.641], [5.606, 7.852, 15.2], [7.981, 8.177, 14.664], [7.358, 6.035, 14.02], [5.699, 1.033, 11.921], [5.455, 4.806, 15.314], [5.603, 6.298, 17.205], [1.282, 10.793, 14.086], [5.247, 6.328, 13.815], [9.582, 6.879, 15.675], [3.681, 5.104, 17.341], [0.786, 9.662, 12.105], [5.819, 11.025, 15.957], [3.23, 9.694, 13.624], [3.062, 5.356, 12.177], [7.743, 4.964, 16.968], [7.55, 7.671, 17.377], [3.619, 3.105, 15.133]]}, "run_times": ["melt and quench of 2 cells with the learned potential PET-MAD, 64 runs (163 atoms): 2,223 to 6,086 s each on 4 vCPUs (AMD EPYC, Intel Xeon).", "r²SCAN relaxation, 128 runs (163 atoms): 107 to 1,267 s each on 16 vCPUs (AMD EPYC, Intel Xeon).", "HSE06 single point, 4 runs (163 atoms): 440 to 743 s each on 16 vCPUs (AMD EPYC)."]}